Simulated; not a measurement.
{"material": "amorphous Hf₀.₉Ti₀.₁O₂ on SiGe", "family": "amorphous insulators on silicon, germanium and other cubic channels", "design": {"channel": "SiGe", "host": "Hf", "guest": "Ti", "share": 0.1, "nitrogen": 0}, "what": "one periodic stack of amorphous Hf₀.₉Ti₀.₁O₂ and SiGe(001), with two interfaces", "formula": "Hf35Ti4Ge44O94Si44", "method": "A stack is periodic, with two abrupt interfaces on SiGe(001), and has no native oxide, interlayer, hydrogen or fixed charge. The insulator has just enough extra anions to take the electrons of the faces' cut bonds. The channel is an unstrained, ordered cell of eight atoms, and not a random alloy. The insulator was melted and quenched between the faces by the learned potential PET-MAD, with every mass set to 25 u, under restraints that keep the channel whole, its back bonds free of anions, the anions apart and the film unpolarised. Then r²SCAN relaxed it for up to about eight steps at one k-point, with the channel's inner planes held, and lined up the two sides by the potentials at their atoms. The insulator's edges are medians over 6 cells of the glass alone, which PET-MAD quenched and r²SCAN relaxed. They are from PBE0 with 1/ε∞ of exact exchange, in one snapshot of PET-MAD's zero-point and 300 K vibrations. The channel's edges are HSE06's at r²SCAN's lattice, with the valence edge raised as spin–orbit coupling raises r²SCAN's. The code is our DFT code, but for the channel's lattice and spin–orbit shift and the glass's ε∞, which are VASP's.", "check_against_measurements": {"summary": "This method failed its check, against internal photoemission from one group on 12 channels and photoemission from seven groups on silicon. Between channels, a change in the insulator's conduction edge over the channel's valence edge was 0.68 eV off (root mean square), where 0.5 was allowed and predicting no change gives 0.70. A change of insulator was 0.69 eV off for electrons, against 0.64, and 0.87 for holes, against 0.92. Without silica, both were about twice as far off as predicting no change. Against internal photoemission, the conduction edges of insulators other than silica lay 0.5 eV too low on silicon, on average, and 0.5 eV too high on germanium. Barriers for holes were 0.7 eV too high on average, and Al₂O₃'s and HfO₂'s on silicon 0.9 to 2.3 eV too high. Nine of the alloy channels weren't compared, SiGe among them. The channel's gap, which the barrier for electrons subtracts, is unchecked, as are the density, the permittivity and the bonds.", "properties": {}}, "caveats": ["The potential feels no long-range field, and it sets where the ions near the interface end up, and so the interface's dipole. Melting eight pairs again in r²SCAN moved their mean barriers by up to 0.7 eV, and the standard errors leave that out.", "A stack has a gap if r²SCAN gives it over 0.3 eV at its one k-point. The others are averaged in, and the mean is unsound if they are the majority.", "By our own rule, a cell is partly crystallised if its cations' strongest Bragg peak is over half a perfect crystal's. Glassy ones have 0.15 to 0.4 of it, and some lie between.", "The hybrid's gaps of these glasses can miss those of real films by about 2 eV either way. Silica's is 9.9 eV against a measured 8.9 (Afanas'ev and Stesmans, 2000)."], "this_stack": {"electron_barrier_ev": 1.792, "hole_barrier_ev": 3.154, "r2scan_gap_at_one_k_point_ev": 0.934}, "mean_of_all_stacks": {"electron_barrier_ev": 1.867, "hole_barrier_ev": 3.077, "percent_with_a_gap": 100.0}, "partly_crystallised": false, "strongest_bragg_peak_of_the_cations": 0.337, "mean_atom_of_the_channel_faces": {"bonds_to_insulator_anions": 2.062, "bonds_to_insulator_cations": 0.0, "bonds_along_the_face": 0.0, "share_with_under_four_bonds": 0.062}, "largest_force_left_ev_angstrom": 0.069, "quench_ps": 13.8, "structure_from_learned_potential": {"lattice_angstrom": [[11.106, 0.0, 0.0], [0.0, 11.106, 0.0], [0.0, 0.0, 30.484]], "sites_fractional": [["Si", 0.0426, 0.0211, 0.4607], ["Ge", 0.2462, 0.2357, 0.446], ["Si", 0.9789, 0.4748, 0.4522], ["Ge", 0.2726, 0.7748, 0.4588], ["Si", 0.4979, 0.9784, 0.4624], ["Ge", 0.7655, 0.2707, 0.4475], ["Si", 0.5162, 0.5129, 0.4523], ["Ge", 0.7422, 0.7144, 0.4575], ["Si", 0.1212, 0.3754, 0.4075], ["Ge", 0.3968, 0.1146, 0.4102], ["Si", 0.127, 0.8777, 0.4118], ["Ge", 0.3785, 0.6287, 0.4109], ["Si", 0.6189, 0.3779, 0.4057], ["Ge", 0.889, 0.1158, 0.413], ["Si", 0.6276, 0.8701, 0.4149], ["Ge", 0.884, 0.6197, 0.4068], ["Si", 0.0013, 0.2467, 0.3642], ["Ge", 0.2516, 0.0013, 0.3652], ["Si", 0.0063, 0.7535, 0.3653], ["Ge", 0.2478, 0.5041, 0.3651], ["Si", 0.5022, 0.2483, 0.3633], ["Ge", 0.7493, 0.9984, 0.3677], ["Si", 0.5063, 0.7516, 0.3656], ["Ge", 0.7471, 0.5026, 0.3623], ["Si", 0.1223, 0.125, 0.3188], ["Ge", 0.3778, 0.375, 0.3188], ["Si", 0.1223, 0.625, 0.3188], ["Ge", 0.3778, 0.875, 0.3188], ["Si", 0.6223, 0.125, 0.3188], ["Ge", 0.8778, 0.375, 0.3188], ["Si", 0.6223, 0.625, 0.3188], ["Ge", 0.8778, 0.875, 0.3188], ["Si", 0.0027, 0.0, 0.2732], ["Ge", 0.2472, 0.25, 0.2732], ["Si", 0.0027, 0.5, 0.2732], ["Ge", 0.2472, 0.75, 0.2732], ["Si", 0.5027, 0.0, 0.2732], ["Ge", 0.7472, 0.25, 0.2732], ["Si", 0.5027, 0.5, 0.2732], ["Ge", 0.7472, 0.75, 0.2732], ["Si", 0.1223, 0.375, 0.2277], ["Ge", 0.3778, 0.125, 0.2277], ["Si", 0.1223, 0.875, 0.2277], ["Ge", 0.3778, 0.625, 0.2277], ["Si", 0.6223, 0.375, 0.2277], ["Ge", 0.8778, 0.125, 0.2277], ["Si", 0.6223, 0.875, 0.2277], ["Ge", 0.8778, 0.625, 0.2277], ["Si", 0.0027, 0.25, 0.1822], ["Ge", 0.2472, 0.0, 0.1822], ["Si", 0.0027, 0.75, 0.1822], ["Ge", 0.2472, 0.5, 0.1822], ["Si", 0.5027, 0.25, 0.1822], ["Ge", 0.7472, 0.0, 0.1822], ["Si", 0.5027, 0.75, 0.1822], ["Ge", 0.7472, 0.5, 0.1822], ["Si", 0.1223, 0.125, 0.1366], ["Ge", 0.3778, 0.375, 0.1366], ["Si", 0.1223, 0.625, 0.1366], ["Ge", 0.3778, 0.875, 0.1366], ["Si", 0.6223, 0.125, 0.1366], ["Ge", 0.8778, 0.375, 0.1366], ["Si", 0.6223, 0.625, 0.1366], ["Ge", 0.8778, 0.875, 0.1366], ["Si", 0.9995, 0.0044, 0.0887], ["Ge", 0.2491, 0.245, 0.0905], ["Si", 0.999, 0.507, 0.0918], ["Ge", 0.2442, 0.7517, 0.0909], ["Si", 0.496, 0.0063, 0.0928], ["Ge", 0.7477, 0.2476, 0.0877], ["Si", 0.507, 0.4955, 0.0885], ["Ge", 0.7505, 0.7469, 0.0904], ["Si", 0.1159, 0.3747, 0.0499], ["Ge", 0.4037, 0.1507, 0.0423], ["Si", 0.1199, 0.8798, 0.0433], ["Ge", 0.383, 0.6299, 0.0474], ["Si", 0.6291, 0.3751, 0.0385], ["Ge", 0.8734, 0.1208, 0.0383], ["Si", 0.614, 0.8749, 0.0523], ["Ge", 0.8956, 0.6427, 0.0428], ["Si", 0.9911, 0.2723, 0.0002], ["Ge", 0.3001, 0.972, 0.0132], ["Si", 0.0127, 0.7685, 0.9875], ["Ge", 0.2235, 0.5275, 0.0084], ["Si", 0.5817, 0.2599, 0.974], ["Ge", 0.7006, 0.0033, 0.9972], ["Si", 0.4963, 0.7649, 0.0032], ["Ge", 0.7895, 0.4894, 0.9988], ["Hf", 0.9887, 0.7667, 0.6304], ["Ti", 0.747, 0.5672, 0.6826], ["Hf", 0.1709, 0.7216, 0.7118], ["O", 0.9731, 0.8977, 0.8374], ["O", 0.3474, 0.9768, 0.5591], ["O", 0.5148, 0.2477, 0.566], ["O", 0.7992, 0.7653, 0.7781], ["O", 0.588, 0.6314, 0.6856], ["O", 0.8418, 0.6743, 0.655], ["O", 0.4462, 0.2934, 0.9557], ["O", 0.9163, 0.9338, 0.6263], ["O", 0.8316, 0.052, 0.5547], ["O", 0.0849, 0.2275, 0.8328], ["Hf", 0.5041, 0.1127, 0.8155], ["Hf", 0.5129, 0.2773, 0.7234], ["Hf", 0.4517, 0.7762, 0.683], ["Hf", 0.4826, 0.6225, 0.8573], ["O", 0.2315, 0.7406, 0.5123], ["O", 0.1167, 0.869, 0.5893], ["O", 0.2006, 0.4897, 0.8248], ["Ti", 0.0796, 0.2215, 0.9007], ["O", 0.1055, 0.7339, 0.7744], ["Hf", 0.6076, 0.9412, 0.8859], ["O", 0.5702, 0.9123, 0.6858], ["Hf", 0.8837, 0.489, 0.8859], ["O", 0.0691, 0.0586, 0.8859], ["O", 0.6194, 0.4342, 0.7349], ["O", 0.9889, 0.6464, 0.5801], ["Hf", 0.2537, 0.4301, 0.7131], ["O", 0.7546, 0.429, 0.6486], ["O", 0.391, 0.6447, 0.8006], ["O", 0.9602, 0.4176, 0.5864], ["O", 0.8068, 0.7025, 0.5103], ["O", 0.5653, 0.0301, 0.505], ["Hf", 0.7319, 0.4329, 0.7922], ["Hf", 0.4215, 0.0973, 0.5954], ["Ti", 0.3546, 0.3856, 0.9203], ["O", 0.1132, 0.5474, 0.7238], ["O", 0.6165, 0.609, 0.4739], ["O", 0.1442, 0.3413, 0.7567], ["O", 0.7907, 0.9337, 0.7038], ["Hf", 0.7741, 0.1459, 0.7709], ["O", 0.6238, 0.1171, 0.8704], ["O", 0.7401, 0.255, 0.5937], ["O", 0.1849, 0.0435, 0.7776], ["O", 0.1222, 0.6499, 0.9868], ["Hf", 0.9631, 0.0057, 0.6918], ["O", 0.1998, 0.398, 0.6489], ["O", 0.978, 0.3587, 0.6817], ["O", 0.8387, 0.6671, 0.8758], ["O", 0.8983, 0.3755, 0.9832], ["Hf", 0.6108, 0.3771, 0.6086], ["Ti", 0.5474, 0.5862, 0.5414], ["O", 0.0417, 0.1725, 0.6069], ["O", 0.5872, 0.6902, 0.9718], ["O", 0.3911, 0.8592, 0.984], ["O", 0.6993, 0.5205, 0.5632], ["O", 0.1248, 0.0886, 0.6888], ["O", 0.5973, 0.0484, 0.6058], ["O", 0.8523, 0.0766, 0.924], ["O", 0.648, 0.9129, 0.9502], ["O", 0.078, 0.2183, 0.9618], ["Hf", 0.6753, 0.8609, 0.749], ["O", 0.0209, 0.9743, 0.5093], ["O", 0.302, 0.863, 0.7136], ["O", 0.6551, 0.1592, 0.7101], ["O", 0.2288, 0.4841, 0.5619], ["O", 0.7501, 0.3815, 0.8557], ["O", 0.3103, 0.6746, 0.8797], ["Hf", 0.5024, 0.5742, 0.75], ["Hf", 0.6766, 0.13, 0.546], ["O", 0.6019, 0.5593, 0.8086], ["O", 0.5296, 0.7594, 0.7497], ["O", 0.4763, 0.4835, 0.5835], ["Hf", 0.1572, 0.6497, 0.918], ["O", 0.8541, 0.1343, 0.6635], ["O", 0.3867, 0.8873, 0.4705], ["O", 0.6573, 0.0052, 0.7856], ["O", 0.3972, 0.4143, 0.7533], ["O", 0.8764, 0.8117, 0.9621], ["O", 0.4679, 0.717, 0.549], ["O", 0.0768, 0.814, 0.938], ["O", 0.6839, 0.2884, 0.9384], ["O", 0.2917, 0.2311, 0.5883], ["O", 0.8654, 0.3887, 0.4651], ["O", 0.1321, 0.656, 0.6474], ["O", 0.3022, 0.2904, 0.4952], ["Hf", 0.3586, 0.3666, 0.548], ["O", 0.0426, 0.5197, 0.9118], ["O", 0.5195, 0.3157, 0.6595], ["Hf", 0.9394, 0.9309, 0.9048], ["O", 0.368, 0.7771, 0.6274], ["O", 0.3409, 0.618, 0.7096], ["Hf", 0.9969, 0.0154, 0.5734], ["Hf", 0.8746, 0.5605, 0.5428], ["O", 0.0075, 0.5344, 0.4988], ["Hf", 0.2844, 0.0484, 0.7242], ["O", 0.4627, 0.474, 0.5007], ["Hf", 0.892, 0.2919, 0.6296], ["Hf", 0.9792, 0.426, 0.7409], ["Hf", 0.9264, 0.72, 0.8195], ["Hf", 0.7761, 0.2108, 0.8885], ["O", 0.8531, 0.311, 0.7645], ["O", 0.2285, 0.3084, 0.8916], ["O", 0.584, 0.7473, 0.8852], ["O", 0.0838, 0.7009, 0.8597], ["Hf", 0.729, 0.7305, 0.9297], ["O", 0.9076, 0.5237, 0.8143], ["O", 0.9396, 0.305, 0.895], ["O", 0.0415, 0.8374, 0.6914], ["O", 0.3058, 0.2502, 0.7021], ["O", 0.2734, 0.5072, 0.951], ["O", 0.3347, 0.0734, 0.6512], ["O", 0.7048, 0.2428, 0.4987], ["Hf", 0.2022, 0.21, 0.6454], ["Hf", 0.1101, 0.5094, 0.6058], ["O", 0.38, 0.2313, 0.8278], ["O", 0.6256, 0.2543, 0.7887], ["Hf", 0.2947, 0.8138, 0.5685], ["O", 0.4398, 0.1119, 0.7506], ["O", 0.1355, 0.1317, 0.4648], ["Hf", 0.0327, 0.0597, 0.8138], ["O", 0.4554, 0.4647, 0.8855], ["O", 0.7779, 0.5491, 0.9422], ["O", 0.7747, 0.8781, 0.8814], ["O", 0.4685, 0.9575, 0.8451], ["O", 0.8521, 0.1328, 0.8301], ["Hf", 0.2297, 0.3176, 0.8173], ["O", 0.588, 0.1169, 0.9858], ["Hf", 0.6885, 0.042, 0.6638], ["O", 0.8299, 0.5359, 0.7339], ["O", 0.9374, 0.0618, 0.7547], ["Hf", 0.2183, 0.6586, 0.8191]]}, "structure_after_r2scan": {"lattice_angstrom": [[11.106, 0.0, 0.0], [0.0, 11.106, 0.0], [0.0, 0.0, 30.484]], "sites_fractional": [["Si", 0.0414, 0.0214, 0.4597], ["Ge", 0.2432, 0.2336, 0.4466], ["Si", 0.9821, 0.4786, 0.4519], ["Ge", 0.2743, 0.7755, 0.4581], ["Si", 0.4972, 0.9781, 0.4616], ["Ge", 0.77, 0.2805, 0.45], ["Si", 0.5175, 0.5138, 0.4513], ["Ge", 0.7433, 0.7148, 0.4567], ["Si", 0.121, 0.3725, 0.4081], ["Ge", 0.3956, 0.1167, 0.411], ["Si", 0.1276, 0.8773, 0.4121], ["Ge", 0.3774, 0.6283, 0.411], ["Si", 0.6215, 0.3765, 0.4065], ["Ge", 0.8881, 0.1222, 0.4146], ["Si", 0.6292, 0.8707, 0.4152], ["Ge", 0.8846, 0.6209, 0.4063], ["Si", 0.0009, 0.247, 0.3638], ["Ge", 0.2521, 0.0012, 0.365], ["Si", 0.0067, 0.7544, 0.3646], ["Ge", 0.2469, 0.5026, 0.365], ["Si", 0.5024, 0.2482, 0.3633], ["Ge", 0.7501, 0.0004, 0.3677], ["Si", 0.5064, 0.7514, 0.3656], ["Ge", 0.7476, 0.5022, 0.3621], ["Si", 0.1223, 0.125, 0.3188], ["Ge", 0.3778, 0.375, 0.3188], ["Si", 0.1223, 0.625, 0.3188], ["Ge", 0.3778, 0.875, 0.3188], ["Si", 0.6223, 0.125, 0.3188], ["Ge", 0.8778, 0.375, 0.3188], ["Si", 0.6223, 0.625, 0.3188], ["Ge", 0.8778, 0.875, 0.3188], ["Si", 0.0027, 0.0, 0.2732], ["Ge", 0.2472, 0.25, 0.2732], ["Si", 0.0027, 0.5, 0.2732], ["Ge", 0.2472, 0.75, 0.2732], ["Si", 0.5027, 0.0, 0.2732], ["Ge", 0.7472, 0.25, 0.2732], ["Si", 0.5027, 0.5, 0.2732], ["Ge", 0.7472, 0.75, 0.2732], ["Si", 0.1223, 0.375, 0.2277], ["Ge", 0.3778, 0.125, 0.2277], ["Si", 0.1223, 0.875, 0.2277], ["Ge", 0.3778, 0.625, 0.2277], ["Si", 0.6223, 0.375, 0.2277], ["Ge", 0.8778, 0.125, 0.2277], ["Si", 0.6223, 0.875, 0.2277], ["Ge", 0.8778, 0.625, 0.2277], ["Si", 0.0027, 0.25, 0.1822], ["Ge", 0.2472, 0.0, 0.1822], ["Si", 0.0027, 0.75, 0.1822], ["Ge", 0.2472, 0.5, 0.1822], ["Si", 0.5027, 0.25, 0.1822], ["Ge", 0.7472, 0.0, 0.1822], ["Si", 0.5027, 0.75, 0.1822], ["Ge", 0.7472, 0.5, 0.1822], ["Si", 0.1223, 0.125, 0.1366], ["Ge", 0.3778, 0.375, 0.1366], ["Si", 0.1223, 0.625, 0.1366], ["Ge", 0.3778, 0.875, 0.1366], ["Si", 0.6223, 0.125, 0.1366], ["Ge", 0.8778, 0.375, 0.1366], ["Si", 0.6223, 0.625, 0.1366], ["Ge", 0.8778, 0.875, 0.1366], ["Si", 0.9981, 0.0038, 0.0889], ["Ge", 0.2485, 0.2458, 0.0913], ["Si", 0.9993, 0.5064, 0.0922], ["Ge", 0.2418, 0.7524, 0.0914], ["Si", 0.4966, 0.0063, 0.0925], ["Ge", 0.7476, 0.2452, 0.0879], ["Si", 0.5048, 0.4949, 0.0891], ["Ge", 0.7505, 0.7474, 0.091], ["Si", 0.116, 0.373, 0.05], ["Ge", 0.4032, 0.1545, 0.0433], ["Si", 0.1165, 0.8795, 0.043], ["Ge", 0.3765, 0.6267, 0.0482], ["Si", 0.6249, 0.37, 0.0398], ["Ge", 0.8726, 0.1181, 0.0375], ["Si", 0.6154, 0.875, 0.052], ["Ge", 0.893, 0.6404, 0.0435], ["Si", 0.991, 0.271, 0.0009], ["Ge", 0.3007, 0.9745, 0.0181], ["Si", 0.0088, 0.7642, 0.989], ["Ge", 0.2183, 0.5259, 0.0081], ["Si", 0.5817, 0.2574, 0.9745], ["Ge", 0.6994, 0.0012, 0.9952], ["Si", 0.4888, 0.7656, 0.0069], ["Ge", 0.7867, 0.482, 0.0035], ["Hf", 0.9918, 0.7626, 0.6286], ["Ti", 0.7518, 0.5652, 0.6829], ["Hf", 0.1811, 0.7221, 0.7088], ["O", 0.9846, 0.8989, 0.8378], ["O", 0.3468, 0.9738, 0.5592], ["O", 0.5165, 0.2498, 0.5656], ["O", 0.791, 0.7639, 0.7804], ["O", 0.5939, 0.6285, 0.6858], ["O", 0.8464, 0.6728, 0.6565], ["O", 0.447, 0.2943, 0.9556], ["O", 0.9176, 0.9292, 0.625], ["O", 0.8313, 0.0516, 0.5557], ["O", 0.0865, 0.2254, 0.8325], ["Hf", 0.5042, 0.1099, 0.8142], ["Hf", 0.5169, 0.2773, 0.7234], ["Hf", 0.4582, 0.7723, 0.681], ["Hf", 0.4761, 0.6237, 0.8575], ["O", 0.2357, 0.7382, 0.5119], ["O", 0.118, 0.8642, 0.5879], ["O", 0.1938, 0.485, 0.8229], ["Ti", 0.0805, 0.223, 0.9005], ["O", 0.1391, 0.7482, 0.77], ["Hf", 0.6204, 0.9311, 0.8798], ["O", 0.5774, 0.9075, 0.6841], ["Hf", 0.8701, 0.4799, 0.8904], ["O", 0.0721, 0.0597, 0.8876], ["O", 0.6215, 0.4337, 0.737], ["O", 0.9824, 0.6396, 0.5794], ["Hf", 0.2563, 0.4302, 0.7112], ["O", 0.7581, 0.4287, 0.6478], ["O", 0.3861, 0.639, 0.8009], ["O", 0.9634, 0.4096, 0.5833], ["O", 0.8064, 0.6983, 0.5098], ["O", 0.5635, 0.0312, 0.5048], ["Hf", 0.735, 0.4357, 0.7942], ["Hf", 0.4214, 0.0977, 0.5936], ["Ti", 0.3528, 0.3851, 0.9203], ["O", 0.1152, 0.5464, 0.7234], ["O", 0.6173, 0.6097, 0.4726], ["O", 0.1455, 0.3372, 0.7542], ["O", 0.7948, 0.9346, 0.7042], ["Hf", 0.7776, 0.1451, 0.7702], ["O", 0.6233, 0.1114, 0.8697], ["O", 0.738, 0.2515, 0.5946], ["O", 0.1895, 0.0462, 0.7761], ["O", 0.1144, 0.6445, 0.9857], ["Hf", 0.9671, 0.0018, 0.6905], ["O", 0.1958, 0.396, 0.648], ["O", 0.9774, 0.3518, 0.6793], ["O", 0.8178, 0.6545, 0.8845], ["O", 0.8971, 0.3735, 0.9843], ["Hf", 0.6131, 0.3794, 0.6081], ["Ti", 0.5526, 0.5865, 0.5404], ["O", 0.0442, 0.1674, 0.6051], ["O", 0.5747, 0.6892, 0.9743], ["O", 0.3867, 0.862, 0.9878], ["O", 0.7027, 0.5162, 0.5625], ["O", 0.1277, 0.0866, 0.6875], ["O", 0.5959, 0.049, 0.6057], ["O", 0.8462, 0.0666, 0.9237], ["O", 0.6554, 0.9109, 0.9458], ["O", 0.0773, 0.2197, 0.9618], ["Hf", 0.6754, 0.8598, 0.7473], ["O", 0.0146, 0.9689, 0.5076], ["O", 0.3112, 0.8645, 0.7097], ["O", 0.6583, 0.1575, 0.7086], ["O", 0.2349, 0.4871, 0.5615], ["O", 0.7444, 0.371, 0.8566], ["O", 0.3007, 0.6737, 0.8793], ["Hf", 0.5019, 0.5727, 0.7511], ["Hf", 0.6763, 0.1279, 0.5456], ["O", 0.5988, 0.5579, 0.8106], ["O", 0.5295, 0.7571, 0.7492], ["O", 0.4796, 0.486, 0.5828], ["Hf", 0.1469, 0.6451, 0.9165], ["O", 0.8584, 0.1305, 0.6622], ["O", 0.3861, 0.8885, 0.4713], ["O", 0.6619, 0.0015, 0.7855], ["O", 0.3969, 0.4109, 0.7534], ["O", 0.8725, 0.8059, 0.9645], ["O", 0.4754, 0.7183, 0.5483], ["O", 0.0714, 0.8102, 0.9382], ["O", 0.6857, 0.2828, 0.939], ["O", 0.2939, 0.2331, 0.5876], ["O", 0.8641, 0.4029, 0.4713], ["O", 0.1335, 0.6499, 0.6449], ["O", 0.301, 0.2929, 0.4951], ["Hf", 0.3625, 0.3682, 0.5468], ["O", 0.0328, 0.5144, 0.9121], ["O", 0.5228, 0.3221, 0.6602], ["Hf", 0.9465, 0.9319, 0.9047], ["O", 0.37, 0.7686, 0.6264], ["O", 0.3466, 0.6136, 0.7076], ["Hf", 0.998, 0.0107, 0.5717], ["Hf", 0.8769, 0.5525, 0.5387], ["O", 0.0199, 0.5419, 0.4972], ["Hf", 0.2881, 0.0471, 0.7219], ["O", 0.4661, 0.4736, 0.5], ["Hf", 0.8941, 0.2864, 0.6262], ["Hf", 0.9818, 0.42, 0.7371], ["Hf", 0.892, 0.7307, 0.8315], ["Hf", 0.7728, 0.2037, 0.8879], ["O", 0.857, 0.312, 0.767], ["O", 0.2295, 0.3082, 0.8909], ["O", 0.5844, 0.7433, 0.8865], ["O", 0.0676, 0.6929, 0.8578], ["Hf", 0.7202, 0.7242, 0.9358], ["O", 0.8834, 0.5334, 0.8215], ["O", 0.936, 0.298, 0.8958], ["O", 0.0473, 0.8354, 0.689], ["O", 0.3078, 0.2496, 0.7006], ["O", 0.2685, 0.505, 0.9507], ["O", 0.3376, 0.074, 0.6497], ["O", 0.7087, 0.2454, 0.5006], ["Hf", 0.2035, 0.2093, 0.644], ["Hf", 0.1105, 0.5069, 0.6032], ["O", 0.3793, 0.2265, 0.8276], ["O", 0.6258, 0.247, 0.788], ["Hf", 0.2971, 0.8098, 0.5676], ["O", 0.4427, 0.1097, 0.7493], ["O", 0.1368, 0.1289, 0.4683], ["Hf", 0.0368, 0.0586, 0.812], ["O", 0.4505, 0.4659, 0.885], ["O", 0.7659, 0.5416, 0.9483], ["O", 0.7908, 0.8637, 0.8739], ["O", 0.4763, 0.9493, 0.8424], ["O", 0.8529, 0.1276, 0.8296], ["Hf", 0.23, 0.315, 0.8147], ["O", 0.5864, 0.1127, 0.9843], ["Hf", 0.6934, 0.0412, 0.6622], ["O", 0.8352, 0.532, 0.7344], ["O", 0.9427, 0.0636, 0.7536], ["Hf", 0.2102, 0.6566, 0.8183]]}, "definitions": "The barrier for holes is the channel's valence edge less the insulator's, and that for electrons is the insulator's conduction edge less the channel's. By our own rule, the glass's valence edge passes over one filled level for every 20 anions, which in oxides usually puts it 0.2 to 0.7 eV under the highest, and with nitrogen can put it further. Its conduction edge passes over up to as many empty levels that are spread over fewer than ten atoms.", "run_times": ["r²SCAN and HSE06 on the channel's crystal in our DFT code (8 atoms): 40 s on 16 vCPUs (AMD EPYC).", "melt, quench and vibrations of the glass with PET-MAD, 6 runs (99 atoms): 1,401 to 1,451 s each on 4 vCPUs (AMD EPYC).", "r²SCAN relaxation of the glass in our DFT code, 6 runs (99 atoms): 182 to 562 s each on 16 vCPUs (AMD EPYC).", "levels of the glass in our DFT code, once with HSE06 and twice with dielectric-dependent PBE0, 6 runs (99 atoms): 435 to 839 s each on 16 vCPUs (AMD EPYC, Intel Xeon).", "melt and quench of the insulator on the channel with PET-MAD, 10 runs (221 atoms): 618 to 2,094 s each on 16 vCPUs (AMD EPYC, Intel Xeon).", "r²SCAN relaxation of the stack in our DFT code, 10 runs (221 atoms): 302 to 654 s each on 16 vCPUs (Intel Xeon)."]}